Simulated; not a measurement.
{"formula": "CrFeNi2", "space_group": "P4/mmm", "property": "electric field gradients and quadrupole couplings", "method": {"name": "r²SCAN", "program": "our DFT code", "known_error": "In our tests on 74 crystals, none a known magnet or with a U, 83 quadrupole couplings lay typically 10% from the measured ones, but small ones can be far off, and in four salts with nearly degenerate d orbitals Fe's Mössbauer splittings were mostly 1.6 to 3 times too large."}, "notes": ["The gradients are for atoms at rest. Vzz is the tensor's principal value of largest size. A coupling is the size of eQVzz/h, for the isotope's tabulated quadrupole moment Q (Stone, IAEA, INDC(NDS)-0833, 2021).", "The gradient at Ni is less sure than the known error says. In our repeats of gradients over 0.3 × 10²¹ V/m² that passed our other checks, our DFT code's and VASP's sizes differed by over a quarter at 17 of 48 sites of Ni and 12 of 44 of Ir, against 4% of all others.", "The gradients are those of the magnetic state, whose order, uneven filling of the orbitals or slight distortion can give a site a gradient or an asymmetry that the structure's symmetry forbids. Where it makes a site's atoms differ, the largest is given. An NQR line leaves out the hyperfine field of that order, which would split it.", "The remaining notes are on the crystal's structure and ground state.", "r²SCAN puts the magnetic metals Cr, Fe and Co too low in energy beside many of their compounds, so one that has been made can seem unstable, most of all where that element is among its competing phases.", "r²SCAN can give a metal moments that are too large, or that the real one lacks, and can choose the wrong order."], "caution": "Some of these results are doubtful; see the notes after them.", "values": {"sites": {"Cr": {"Vzz_1e21_V_per_m2": -1.85, "asymmetry": 0.0, "Vzz_axis": "along c", "isotope": "53Cr", "quadrupole_coupling_size_MHz": 6.71, "highest_NQR_line_MHz": 3.35}, "Fe": {"Vzz_1e21_V_per_m2": 3.51, "asymmetry": 0.0}, "Ni": {"Vzz_1e21_V_per_m2": -0.73, "asymmetry": 0.16, "isotope": "61Ni", "quadrupole_coupling_size_MHz": 2.86, "highest_NQR_line_MHz": 1.44}}}, "structure": {"cell": {"a": 2.508, "c": 7.24}, "sites": [["Cr", "1a", 0, 0, 0], ["Fe", "1b", 0, 0, 0.5], ["Ni", "2h", 0.5, 0.5, 0.2559]], "relaxed_in": "r²SCAN", "starting_structure": "a calculated one from the Alexandria database"}, "ground_state": {"method": "r²SCAN", "program": "our DFT code", "energy_above_hull_meV_per_atom": 61, "magnetic_order": "antiferromagnetic"}, "notes_on_the_results": {"notes": ["By Löwdin's projections, Cr's d orbitals hold 5.15 electrons, and dxy + dx²−y² − (dxz + dyz)/2 − dz² is +0.03, with z along the axis of Vzz. These counts move charge from anions to cations, so they compare only between sites with like neighbours, and to about 0.03 electron. A positive imbalance makes Vzz more positive, but uneven p orbitals, which aren't counted, often outweigh it.", "At Fe and Ni, a coarser mesh of k-points may change the gradient by up to a quarter, or by 0.04 × 10²¹ V/m² where it is small.", "The remaining notes are on the crystal's structure and ground state.", "In its magnetic order, a distortion shifts atoms by up to 0.05 Å, which is averaged out in the structure that is given."]}, "run_times": {"this_property": ["Our DFT code, r²SCAN single point with electric field gradients, 2 runs (16 atoms, spin-polarised): 39 s (484 k-points) and 87 s (972 k-points) on 16 vCPUs (Intel Xeon).", "Our DFT code, r²SCAN single point (16 atoms, 484 k-points, spin-polarised): 22 s on 16 vCPUs (AMD EPYC).", "Together these used 39 vCPU-minutes."]}}